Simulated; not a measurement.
{"formula": "AlF3", "space_group": "R-3c", "property": "point defect", "of": {"defect": "interstitial Cr"}, "method": {"name": "DD-RSH-CAM supercell at one k-point, with the atoms relaxed from where r²SCAN left them after a search in PBEsol, and corrected for its size", "program": "VASP 6.6.1, with our DFT code for the band gap and the permittivities, and pydefect 0.10.1 for the correction", "known_error": "Only four levels of V to Ni in semiconductors were checked, which were 0.5 eV from measured ones on average and up to 1.2; those tests had no relaxation in the hybrid. This method failed a later check on impurities of many sorts, though it would have passed without the cases in Ge. It missed 6 of 24 measured levels, and we allowed at most a fifth. With each missed one put at a band edge, it was off by 19% of the gap on average, and a guess of mid-gap by 28%. That leaves out 82 more, which it hadn't settled or hadn't been run for. Of the 17 in hosts other than Ge it missed 3, and was off by 14%, against that guess's 25%."}, "notes": ["Charges from +6 to −4 were calculated, in a supercell of 64 atoms whose images lie 9.8 Å apart. There, at one mean-value k-point, away from Γ, VASP relaxed 74 defect structures with PBEsol, and then, with r²SCAN, the best at each charge that the defect held. A relaxation stops, often at its first step in the second functional, once it is predicted to gain under 4 meV more in the first or 8 meV in the second, and that gain is counted. One that runs out of steps may have up to 50 meV left. The size correction (after Kumagai and Oba) uses a static permittivity of 4.7 to 4.9 by axis.", "The remaining notes are on the crystal's structure and ground state.", "The gap of a halide in r²SCAN is typically 25 to 35% too narrow, by our tests."], "caution": "Some of these results are doubtful; see the notes after them.", "values": {"stable_charges": null, "transition_levels": null}, "structure": {"cell": {"a": 4.884, "c": 12.482}, "sites": [["Al", "6b", 0, 0, 0], ["F", "18e", 0.4136, 0, 0.25]], "relaxed_in": "r²SCAN", "starting_structure": "a measured one from the Crystallography Open Database"}, "ground_state": {"method": "r²SCAN", "program": "our DFT code", "energy_above_hull_meV_per_atom": 0, "magnetic_order": "none"}, "notes_on_the_results": {"notes": ["The defect's levels aren't settled, since at a charge of +6 and +5 a run didn't finish or didn't settle. The study goes on without counting those runs of the defect, so none of the numbers below is settled. That leaves no calculated state at a charge of +5, though one there may be stable. It may lie far lower, so any formation energy below may be far too high, and any charge beyond those that were calculated is a guess.", "VASP then relaxed the perfect cell and eleven of the defect's structures in DD-RSH-CAM, on the same lattice. The perfect cell's atoms moved by up to 0.13 Å, which gained 0.80 eV, and the defect's structures were given the same moves beforehand. The valence-band top is the perfect cell's highest level, moved by r²SCAN's step from its k-point to the true top. The gap of 15.63 eV is DD-RSH-CAM's by our DFT code on r²SCAN's structure, plus the 0.14 eV by which relaxing widened it at the cell's k-point. DD-RSH-CAM's share of exact exchange falls from 100% at short range to 52% at long range, which is the inverse of the crystal's electronic permittivity, and is half way between at 0.3 Å.", "As the Fermi level rises through the gap, the defect's charge goes from +4 to +3, then +2, then +1, then −1, then −3. (+4/+3) lies 1.11 eV above the valence-band top and 14.52 eV below the conduction-band bottom. (+3/+2) lies 5.59 eV above the valence-band top and 10.05 eV below the conduction-band bottom. (+2/+1) lies 9.18 eV above the valence-band top and 6.46 eV below the conduction-band bottom. (+1/−1) lies 13.13 eV above the valence-band top and 2.50 eV below the conduction-band bottom. It takes more than one electron at once (negative U), and there the charge 0 lies 1.22 eV higher. (−1/−3) lies 14.73 eV above the valence-band top and 0.90 eV below the conduction-band bottom. It takes more than one electron at once (negative U), and there the charge −2 lies 0.73 eV higher.", "Counting from the valence-band top, the study from r²SCAN's energies, in HSE06's gap of 10.5 eV, has (+3/+2) at 3.84 eV; (+2/+1) at 5.59 eV; (+1/−1) at 9.57 eV. That puts (+3/+2) 6.67 eV, (+2/+1) 4.92 eV and (+1/−1) 0.94 eV below HSE06's conduction-band bottom.", "At a charge of +4, with two unpaired electrons and 99% of the atoms' spin on one Cr, it has 6 F at 1.74 to 1.90 Å, and one Al atom has moved 2.1 Å away from it. At a charge of +3, with three unpaired electrons and 99% of the atoms' spin on one Cr, it has 6 F at 1.83 to 2.02 Å, and one Al atom has moved 2.1 Å away from it. At a charge of +2, with four unpaired electrons and 98% of the atoms' spin on one Cr, it has 6 F at 2.07 to 2.30 Å. At a charge of +1, with five unpaired electrons and 98% of the atoms' spin on one Cr, it has 12 F at 2.24 to 2.70 Å. At a charge of −1, with five unpaired electrons and 97% of the atoms' spin on one Cr, it has 4 F at 2.07 to 2.41 Å and 1 Al at 2.48 Å, and one F atom has moved 2.5 Å away from it.", "The defect's own relaxation in DD-RSH-CAM gained 2.27 eV at +6, 0.69 eV at +4, 0.45 eV at +3, 0.13 eV at +2, 0.07 eV at +1, 0.12 eV at 0, 0.36 eV at −1, 0.51 eV at −2, 1.04 eV at −3 and 1.05 eV at −4.", "At a charge of +1 the defect can capture a hole from the valence-band top, which frees 9.18 eV. Its luminescence isn't settled, since its levels aren't, so these numbers are only for information. The atoms then move, by 3.0 amu^½ Å in mass-weighted distance, and give 1.35 eV to phonons, so the emission peaks at 7.83 eV. Of that relaxation, 0.72 eV is the correction for the cell's size, mostly for the ions' polarisation beyond it. The motion and its forces are only those within the cell. By the forces that set off that motion, the phonons' mean energy is 84 meV, and so the Huang–Rhys factor is 16. That makes the band 0.79 eV wide at half its height in the cold, and 0.82 eV at 300 K. The two states' parabolas cross 11.3 eV up, which is the classical barrier to capture without light. Any error in DD-RSH-CAM's gap passes into these energies.", "At a charge of +6, +4 and +2 at least one starting structure didn't settle, or rearranged the whole cell, and is left out. Where Cr has a partly filled d or f shell, its levels are less sure, since its starting structures and spins come from semilocal functionals, and a hybrid too can misplace such a shell.", "These further numbers aren't settled. Another state at a charge of +6 isn't counted, since in the hybrid even the atoms far from the defect moved a long way. If it is counted, then by DD-RSH-CAM's own states, at +6, +4, +3, +2, +1, 0, −1, −2, −3 and −4, (+6/+3) lies 1.27 eV above the valence-band top.", "Only its likeliest places were calculated, so a lower one may have been missed. At a charge of +4, +3 and −1 it has pushed one Al so far that it may have taken that atom's site, and left that atom as the interstitial. The two may then cost less apart. Only the nearest neighbours are listed, so longer bonds may be left out.", "No functional gave this defect settled charges or levels, so there are none to compare."]}, "run_times": {"this_property": ["Our DFT code, r²SCAN DFPT permittivity and Born charges with their ground state (8 atoms, 5×5×5 k-mesh, further k-points of its own for the field's response): 6 s on 4 vCPUs (AMD EPYC).", "Our DFT code, RPA@r²SCAN dielectric matrix at one q-point with its ground state (8 atoms, 9 k-points, 772 empty bands, 150 eV screening cutoff): 7 s on 4 vCPUs (AMD EPYC).", "Our DFT code, DD-RSH-CAM single point (8 atoms, 4×4×4 k-mesh): 6 s on 16 vCPUs (AMD EPYC).", "Our DFT code, DD-RSH-CAM's screened stand-in single point with band energies (8 atoms, 4×4×4 k-mesh, bands at 1 k-point): 11 s on 16 vCPUs (AMD EPYC).", "Our DFT code, r²SCAN single point (8 atoms, 5×5×5 k-mesh): 4 s on 4 vCPUs (AMD EPYC).", "Our DFT code, HSE06 single point with band energies (8 atoms, 4×4×4 k-mesh, bands at 1 k-point): 8 s on 16 vCPUs (AMD EPYC).", "Our DFT code, r²SCAN single point with band energies (8 atoms, 6×6×6 k-mesh, bands at 4 k-points): 4 s on 4 vCPUs (AMD EPYC).", "Our DFT code, r²SCAN DFPT Γ-point phonons, permittivity and Born charges with their ground state (8 atoms, 5×5×5 k-mesh, further k-points of its own for the field's response): 8 s on 16 vCPUs (AMD EPYC).", "pydefect, finite-size charge corrections, 83 runs: 2 to 5 s each on 4 vCPUs, summing to 3.5 min.", "Its runs, timed or not, include those on the perfect crystal, and the semilocal search for the defect's structures."]}}